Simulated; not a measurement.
{"formula": "CaCuF4", "space_group": "I4/mcm", "property": "surface energy and band edges", "of": {"face": "(1 0 0)", "termination": "2 F, with CaCu at 0.96 Å beneath it as cut"}, "method": {"name": "r²SCAN on a slab, with HSE06 for the band edges that are marked so", "program": "dft", "known_error": "Magnets with a gap are untested, and on ten faces of other crystals ionisation energies were on average 0.8 eV too low in r²SCAN and 0.4 eV off in HSE06, and up to 1.7 and 1.1 too low."}, "notes": ["The slab was started in the crystal's magnetic order, and no other was tried at the face.", "The band edges are the crystal's own, and leave out the face's states in the gap.", "The moments are sizes, for each element's outermost atoms, however deep those lie. Each is within a sphere whose radius is about 0.4 of its atom's shortest bond, so a change in that bond at the face changes the value by that alone.", "The cut breaks 14.4 Ca–F (2.35 Å) bonds per nm², for the two new faces together.", "The slab's atoms weren't shaken in DFT, so any distortion that orders the orbitals at the face may have been missed. In our tests with a U on six faces whose ions have a choice of orbitals, shaking lowered two surface energies, by 12 and 23%.", "The slab is bare and stoichiometric. A learned potential (PET-OMat) chose its cut and starting positions, from which r²SCAN relaxed it, with its middle held. A reconstruction may have been missed.", "The remaining notes are on the crystal's structure and ground state.", "r²SCAN can choose the wrong magnetic order, or give one to a crystal that really has none."], "caution": "The crystal's structure or ground state is in some doubt; see the notes after the results.", "structure": {"cell": {"a": 5.388, "c": 10.293}, "sites": [["Ca", "4a", 0, 0, 0.25], ["Cu", "4d", 0, 0.5, 0], ["F", "16l", 0.1787, 0.6787, 0.1278]], "relaxed_in": "r²SCAN", "starting_structure": "a measured one from the Crystallography Open Database", "slab": {"atoms": 72, "thickness_A": 16.2, "surface_cell": {"a": 5.39, "b": 10.29, "gamma": 90.0}}}, "values": {"surface_energy_J_per_m2": 0.63, "ionisation_energy_eV": 7.97, "electron_affinity_eV": 5.63, "ionisation_energy_hse06_eV": 9.87, "electron_affinity_hse06_eV": 4.25, "gap_at_face_eV": 2.14, "filled_surface_states_above_valence_top_eV": 0.2, "tensile_surface_stress_averaged_over_directions_N_per_m": 0.3, "outer_atoms_move_out_from_slab_middle_A": {"F": -0.06}, "moment_within_spheres_of_topmost_atoms_μB": {"Cu": 0.75}, "their_moment_within_spheres_in_the_crystal_μB": {"Cu": 0.77}}, "ground_state": {"method": "r²SCAN", "program": "dft", "energy_above_hull_meV_per_atom": 0, "magnetic_order": "antiferromagnetic"}, "notes_on_the_results": {"notes": ["The remaining notes are on the crystal's structure and ground state.", "Without a U, the gap in r²SCAN of a compound with moments on an open d shell can be several times too narrow."]}, "run_times": {"this_property": ["The learned potential PET-OMat, first guess at the structure, which DFT may not use (24 atoms): 13 s on 4 vCPUs (AMD EPYC).", "The learned potential PET-OMat, screening and relaxations of candidate slabs, 4 runs: from 71 s (at most 96 atoms, 1 face) to 8.2 min (at most 200 atoms, 4 faces) on 16 vCPUs (AMD EPYC), summing to 17 min.", "r²SCAN relaxation in a fixed cell, 6 runs (spin-polarised, cell with vacuum): from 17 s (24 atoms, 9 k-points, 4 steps) to 1.8 min (120 atoms, 6 k-points, 5 steps) on 16 vCPUs, summing to 5.1 min.", "r²SCAN single point, 8 runs (spin-polarised, cell with vacuum): from 25 s (72 atoms, 6 k-points) to 2.7 min (120 atoms, 8 k-points) on 16 vCPUs, summing to 9.3 min.", "r²SCAN single point, 5 runs (24 atoms, spin-polarised): from 15 s (48 k-points) to 42 s (16 k-points, cell with vacuum) on 4 vCPUs (Intel Xeon), summing to 2.6 min.", "r²SCAN single point with band energies, 3 runs (spin-polarised, cell with vacuum): from 41 s (48 atoms, 16 k-points, bands at 17 k-points) to 17 min (120 atoms, 8 k-points, bands at 22 k-points) on 16 vCPUs, summing to 24 min.", "r²SCAN single point with band energies (24 atoms, 32 k-points, bands at 1 k-point, spin-polarised): 26 s on 4 vCPUs (Intel Xeon).", "HSE06 single point, 4 runs (spin-polarised): from 27 s (24 atoms, 32 k-points) to 5.3 min (48 atoms, 6 k-points, cell with vacuum) on 16 vCPUs, summing to 10 min.", "Together these used 18 vCPU-hours.", "These runs were for 3 cuts of its faces together."]}}